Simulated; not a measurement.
{"subject": "A step of wet etching: the B–F bond of [B(OH)₃–F]⁻, attacked in water by water, with 3 further water molecules", "context": "The molecule can be a dissolved product of etching. The etchant is met in rinses and every aqueous bath. Clusters and etchants are crossed systematically, so this needn't be a workable etch, and one step's rate isn't a film's etch rate.", "cluster_smiles": "O[B-:1](O)(O)[F:2]", "etchant_smiles": "[OH2:3]", "numbered_atoms": "1 is the centre, 2 leaves it, and 3 or an atom like it attacks. Protons on N, O, S and halogens are free to move, so the names are of the starting forms.", "total_charge": -1, "method": {"search": "A learned potential (OrbMol-v2), with a correction for the solvent that we fitted to DFT, searched at random for the complexes, intermediates and saddles, with protons passing directly or by way of the other molecules. It kept only paths on which the named etchant breaks the named bond, though a water may bind the centre too, and which leave the cluster's other bonds whole. So an attack by another of the molecules, on another bond or on a capping group may be faster. Most of that search ran on a quicker network that we taught to copy the potential, which then refined the lowest. All structures are closed shells, so no path by way of radicals, or of the solid's own electrons and holes, was searched.", "structures_and_vibrations": "B3LYP-D4 in PySCF, in a C-PCM continuum of water with SMD's radii (but at least 2 Å for metals), then converged the lowest candidates, followed each saddle downhill to both its ends by relaxations in short steps, and gave the vibrations, by differences of its forces. Its basis is def2-SVP on H to F, and def2-TZVP on heavier atoms without the main groups' f functions, with diffuse functions on N, chalcogens and halogens. Every structure, vibration and energy here is from DFT or beyond. ", "energies": "Final energies are single points by PySCF, in the def2-TZVPD basis with density fitting, in SMD's continuum of water at 25 °C, with SMD18's radii for Br and I and at least 2 Å for each metal. Elements past Kr have def2's scalar-relativistic core potentials, and there is no other relativity, no spin–orbit coupling and no counterpoise correction. The second continuum is C-PCM, with 1.2 times the van der Waals radii (1.32 Å for H, and at least 2.4 Å for metals) and no surface tensions. The values in a vacuum are on the same structures. There most ions with two or more negative charges don't bind their last electrons, which only the basis holds in. CCSD(T) is a composite estimate of its basis limit in a vacuum, with ωB97M-V's solvation energy added: Hartree–Fock in quadruple zeta, MP2's correlation extrapolated from triple and quadruple zeta (both by PySCF), and Psi4's DLPNO-CCSD(T) less its local MP2 in triple zeta, with its normal cut-offs, but for a tight one on pairs and looser ones on triples. The bases are jun-cc-pV(n+d)Z for H, B to F and Al to Cl, cc-pwCVnZ for the d block, and aug-cc-pwCVnZ less its highest diffuse shell for the heavier p block, with core potentials from Cu on. The d block's outer cores and the heavier p block's d shells are correlated, and other cores are frozen. On 14 small reactions of ours, the local approximation was 0.014 eV (0.6% of their mean size) from canonical CCSD(T) on average, and at most 0.04 eV (3%), and bound every complex a little too weakly.", "charges_and_bond_orders": "Charges, Wiberg's bond orders (both in intrinsic atomic orbitals) and frontier levels are ωB97M-V's in SMD. Atoms are numbered by their lines in that point's own structure, and angles are in degrees.", "free_energies": "A free energy adds to each method's energy the zero-point and thermal terms of a rigid rotor and harmonic oscillator, with Grimme's free-rotor entropy for soft modes, at 1 mol/L. Each state is the lowest arrangement that was found for it, with no symmetry number or entropy of conformers, so values are for one bond. Changes of conformer and of hydrogen bonds, the moves of protons away from an intermediate's centre or within the reactants' and products' complexes, and a metal's uptake of water are all taken to be fast.", "barriers_and_rates": "The barrier is the largest rise in free energy along the path, from the separate reactants, their complex, or any intermediate that is reached before that rise's top. B3LYP-D4, with estimated thermal terms, judges which minima off the path are so reached. But where such a minimum seemed deep enough to raise the barrier, and its way in lay within about 30 kJ/mol of that top, ωB97M-V at 25 °C settles it for all methods. Every method's barrier is along the path that is lowest by ωB97M-V, which needn't be its own lowest. Rates are Eyring's, with no tunnelling or recrossing. The continuum is that of pure water at 25 °C at every temperature, which is a rough stand-in for a hot or concentrated bath, and its own entropy is counted in the energy. Bringing molecules together costs a gas's entropy here, so a barrier from the separate reactants probably grows too fast with temperature, by roughly 15 kJ/mol in 100 K, and these rates give no reliable activation energy."}, "known_errors": "These calculations missed their check against measurements, in every method. On 31 measured rates of molecules in water, ωB97M-V's barriers are 13 kJ/mol (17%) off on average, which is over a hundredfold in rate. It orders 49 of 53 clearly different pairs of molecules' rates rightly, but its differences are about as far off as the measured ones are large. Against 19 etch rates of Si, Ge and their compounds, each taken as one site's barrier, it's 27 kJ/mol (30%) off, and orders only 16 of 21 clear pairs rightly, so it doesn't predict selectivities. Its 22 activation energies are 30 kJ/mol (51%) too low on average. No molecule tested an oxidation, fluoride's attack on Si, or any bond of Si or Ge but Si–O, and nothing tested HfO₂, ZrO₂, a low-k film or any III–V compound but AlN. For four reactions of fluoroborates, ωB97M-V's barriers are 16 kJ/mol (17%) off on average. In our own tests, three new searches in place of the one, with an earlier and less thorough way of following them up, moved 102 barriers by 4 kJ/mol (6%) on average, 13 of them by over 10, and by at most 26. Converging and vibrating the structures again in a triple-zeta basis on every atom moved 21 smaller cases' barriers by 1.2 kJ/mol (1.4%) on average, and by at most 4. The forces leave out the grid's response. Adding it, on a finer grid, moved 34 structures' free energies by 0.3 kJ/mol on average (0.4% of a typical barrier), and by at most 3.", "separate_reactants": {"about": "The zero of every level is the cluster alone at 1 mol/L, and the etchant together with its waters at 13.8 mol/L, which is pure water's 55.3 shared among such clusters, each in the continuum.", "cluster": {"centre": "B2", "centre's_charge": 0.96, "centre's_neighbours": [{"atoms": "B2–F5", "group": "F, which leaves", "length_ang": 1.479, "bond_order": 0.63, "charge": -0.58, "hydrogen_bonds_accepted": 0}, {"atoms": "B2–O1", "group": "OH", "length_ang": 1.46, "bond_order": 0.79, "charge": -0.85, "hydrogen_bonds_accepted": 0, "angle_from_the_leaving_atom": 108}, {"atoms": "B2–O3", "group": "OH", "length_ang": 1.46, "bond_order": 0.79, "charge": -0.85, "hydrogen_bonds_accepted": 0, "angle_from_the_leaving_atom": 109}, {"atoms": "B2–O4", "group": "OH", "length_ang": 1.46, "bond_order": 0.79, "charge": -0.85, "hydrogen_bonds_accepted": 0, "angle_from_the_leaving_atom": 108}], "highest_filled_eV": -10.556, "lowest_empty_eV": 0.784}, "etchant_with_its_waters": {"molecules": "4 H₂O", "highest_filled_eV": -11.552}}, "mechanism": "dissociative: the bond breaks before the new group binds", "lowest_path_found": [{"point": "the reactants' complex", "molecules": "BH₃O₃F⁻ + 4 H₂O", "free_energy_at_25_C_kJ_per_mol": {"ωB97M-V": 8.1, "PBE0-D3(BJ)": 4.9, "r²SCAN-D4": 0.4, "LC-ωPBE-D3(BJ)": 12.4, "CCSD(T)": 10.8, "ωB97M-V in C-PCM": -4.4}, "energy_without_thermal_terms_by_ωB97M-V_kJ_per_mol": -45.3, "centre": "B2", "centre's_charge": 0.96, "centre's_neighbours": [{"atoms": "B2–F5", "group": "F, which leaves", "length_ang": 1.461, "bond_order": 0.67, "charge": -0.55, "hydrogen_bonds_accepted": 0}, {"atoms": "B2–O1", "group": "OH", "length_ang": 1.464, "bond_order": 0.78, "charge": -0.8, "hydrogen_bonds_accepted": 1, "angle_from_the_leaving_atom": 109}, {"atoms": "B2–O3", "group": "OH", "length_ang": 1.463, "bond_order": 0.78, "charge": -0.79, "hydrogen_bonds_accepted": 1, "angle_from_the_leaving_atom": 109}, {"atoms": "B2–O4", "group": "OH", "length_ang": 1.463, "bond_order": 0.78, "charge": -0.79, "hydrogen_bonds_accepted": 1, "angle_from_the_leaving_atom": 109}]}, {"point": "saddle 1", "what": "Between the two ends of its descents, B2–F5 breaks.", "unstable_mode_per_cm": "241i", "that_mode_mostly_changes": ["B2–F5"], "free_energy_at_25_C_kJ_per_mol": {"ωB97M-V": 34.5, "PBE0-D3(BJ)": 34.8, "r²SCAN-D4": 25.3, "LC-ωPBE-D3(BJ)": 42.3, "CCSD(T)": 40.6, "ωB97M-V in C-PCM": 30.3}, "energy_without_thermal_terms_by_ωB97M-V_kJ_per_mol": -14.1, "centre": "B2", "centre's_charge": 0.93, "centre's_neighbours": [{"atoms": "B2–F5", "group": "F, which leaves", "length_ang": 1.966, "bond_order": 0.27, "charge": -0.63, "hydrogen_bonds_accepted": 2}, {"atoms": "B2–O1", "group": "OH", "length_ang": 1.398, "bond_order": 0.93, "charge": -0.81, "hydrogen_bonds_accepted": 0, "angle_from_the_leaving_atom": 99}, {"atoms": "B2–O3", "group": "OH", "length_ang": 1.399, "bond_order": 0.92, "charge": -0.8, "hydrogen_bonds_accepted": 0, "angle_from_the_leaving_atom": 99}, {"atoms": "B2–O4", "group": "OH", "length_ang": 1.404, "bond_order": 0.91, "charge": -0.79, "hydrogen_bonds_accepted": 0, "angle_from_the_leaving_atom": 101}]}, {"point": "intermediate 1", "what": "an intermediate with the bond broken and nothing in its place", "molecules": "BH₃O₃ + F⁻ + 4 H₂O", "free_energy_at_25_C_kJ_per_mol": {"ωB97M-V": 5.8, "PBE0-D3(BJ)": -3.4, "r²SCAN-D4": -8.1, "LC-ωPBE-D3(BJ)": 8.5, "CCSD(T)": 9.5, "ωB97M-V in C-PCM": -4.8}, "energy_without_thermal_terms_by_ωB97M-V_kJ_per_mol": -44.7, "centre": "B2", "centre's_charge": 0.96, "centre's_neighbours": [{"atoms": "B2–F5", "group": "F, which leaves", "length_ang": 3.415, "bond_order": 0, "charge": -0.7, "hydrogen_bonds_accepted": 3}, {"atoms": "B2–O1", "group": "OH", "length_ang": 1.383, "bond_order": 0.97, "charge": -0.76, "hydrogen_bonds_accepted": 0, "angle_from_the_leaving_atom": 158}, {"atoms": "B2–O3", "group": "OH", "length_ang": 1.363, "bond_order": 1.04, "charge": -0.8, "hydrogen_bonds_accepted": 0, "angle_from_the_leaving_atom": 41}, {"atoms": "B2–O4", "group": "OH", "length_ang": 1.374, "bond_order": 0.99, "charge": -0.77, "hydrogen_bonds_accepted": 1, "angle_from_the_leaving_atom": 85}]}, {"point": "saddle 2", "what": "Between the two ends of its descents, B2–O7 forms.", "unstable_mode_per_cm": "221i", "that_mode_mostly_changes": ["B2–O7"], "free_energy_at_25_C_kJ_per_mol": {"ωB97M-V": 41.3, "PBE0-D3(BJ)": 37.4, "r²SCAN-D4": 30.3, "LC-ωPBE-D3(BJ)": 45.9, "CCSD(T)": 47.8, "ωB97M-V in C-PCM": 32.2}, "energy_without_thermal_terms_by_ωB97M-V_kJ_per_mol": -11.9, "centre": "B2", "centre's_charge": 0.93, "centre's_neighbours": [{"atoms": "B2–F5", "group": "F, which leaves", "length_ang": 3.746, "bond_order": 0, "charge": -0.7, "hydrogen_bonds_accepted": 3}, {"atoms": "B2–O1", "group": "OH", "length_ang": 1.418, "bond_order": 0.87, "charge": -0.76, "hydrogen_bonds_accepted": 1, "angle_from_the_leaving_atom": 88}, {"atoms": "B2–O3", "group": "OH", "length_ang": 1.395, "bond_order": 0.94, "charge": -0.81, "hydrogen_bonds_accepted": 0, "angle_from_the_leaving_atom": 76}, {"atoms": "B2–O4", "group": "OH", "length_ang": 1.408, "bond_order": 0.91, "charge": -0.79, "hydrogen_bonds_accepted": 0, "angle_from_the_leaving_atom": 138}, {"atoms": "B2–O7", "group": "OH₂", "length_ang": 1.924, "bond_order": 0.32, "charge": -0.71, "hydrogen_bonds_accepted": 0, "angle_from_the_leaving_atom": 38}]}, {"point": "the products' complex", "molecules": "BH₅O₄ + F⁻ + 3 H₂O", "free_energy_at_25_C_kJ_per_mol": {"ωB97M-V": 36.9, "PBE0-D3(BJ)": 29.9, "r²SCAN-D4": 25.2, "LC-ωPBE-D3(BJ)": 34.9, "CCSD(T)": 41.9, "ωB97M-V in C-PCM": 30.2}, "energy_without_thermal_terms_by_ωB97M-V_kJ_per_mol": -10.0, "centre": "B2", "centre's_charge": 0.9, "centre's_neighbours": [{"atoms": "B2–F5", "group": "F, which leaves", "length_ang": 3.394, "bond_order": 0, "charge": -0.72, "hydrogen_bonds_accepted": 2}, {"atoms": "B2–O1", "group": "OH", "length_ang": 1.445, "bond_order": 0.84, "charge": -0.82, "hydrogen_bonds_accepted": 0}, {"atoms": "B2–O3", "group": "OH", "length_ang": 1.453, "bond_order": 0.8, "charge": -0.79, "hydrogen_bonds_accepted": 1}, {"atoms": "B2–O4", "group": "OH", "length_ang": 1.448, "bond_order": 0.83, "charge": -0.82, "hydrogen_bonds_accepted": 0}, {"atoms": "B2–O7", "group": "OH₂", "length_ang": 1.589, "bond_order": 0.56, "charge": -0.67, "hydrogen_bonds_accepted": 0}]}], "barrier": {"at_25_C_kJ_per_mol": {"ωB97M-V": 41.3, "PBE0-D3(BJ)": 40.8, "r²SCAN-D4": 38.4, "LC-ωPBE-D3(BJ)": 45.9, "CCSD(T)": 47.8, "ωB97M-V in C-PCM": 37.0}, "range_over_the_methods_kJ_per_mol": 10.8, "that_range_as_percent_of_ωB97M-V's_barrier": 26, "by_ωB97M-V_it_runs": "from the separate reactants to saddle 2", "its_parts_by_ωB97M-V_kJ_per_mol": {"energy_in_a_vacuum": -93.3, "the_continuum": 81.5, "zero_point_energy": 10.0, "thermal_enthalpy": -2.4, "minus_T_times_entropy": 45.6}, "the_same_rise_by_the_structures'_B3LYP-D4_kJ_per_mol": 32.9}, "rates": [{"celsius": 25, "barrier_by_ωB97M-V_kJ_per_mol": 41.3, "log10_of_the_rate_per_second_in_pure_water": {"ωB97M-V": 5.6, "PBE0-D3(BJ)": 5.6, "r²SCAN-D4": 6.1, "LC-ωPBE-D3(BJ)": 4.7, "CCSD(T)": 4.4, "ωB97M-V in C-PCM": 6.3}}, {"celsius": 80, "barrier_by_ωB97M-V_kJ_per_mol": 50.3, "log10_of_the_rate_per_second_in_pure_water": {"ωB97M-V": 5.4, "PBE0-D3(BJ)": 6.0, "r²SCAN-D4": 7.1, "LC-ωPBE-D3(BJ)": 4.7, "CCSD(T)": 4.5, "ωB97M-V in C-PCM": 6.8}}, {"celsius": 160, "barrier_by_ωB97M-V_kJ_per_mol": 63.5, "log10_of_the_rate_per_second_in_pure_water": {"ωB97M-V": 5.3, "PBE0-D3(BJ)": 5.8, "r²SCAN-D4": 6.6, "LC-ωPBE-D3(BJ)": 4.7, "CCSD(T)": 4.5, "ωB97M-V in C-PCM": 6.4}}], "net_reaction": {"about": "That bond's reaction with the neutral reagent, between separate molecules in the continuum with no explicit water, each at 1 mol/L but for water, which is pure. Against eight measured equilibria, ωB97M-V's net reactions are 28 kJ/mol (109%) too favourable for the four in which HF replaces a borate's OH, and 6 (47%) off on average for the rest. Against the NBS tables (Wagman et al., J. Phys. Chem. Ref. Data 11, Suppl. 2, 1982), ωB97M-V in SMD hydrates a lone HF 14 kJ/mol (43%) too weakly, and a water 4 kJ/mol (16%) too strongly, which by itself makes the side with HF too high.", "smiles": "O + O[B-](O)(O)F >> F + O[B-](O)(O)O", "free_energy_at_25_C_kJ_per_mol": {"ωB97M-V": 56.5, "PBE0-D3(BJ)": 55.5, "r²SCAN-D4": 58.1, "LC-ωPBE-D3(BJ)": 56.6, "CCSD(T)": 54.9, "ωB97M-V in C-PCM": 60.0}, "energy_without_thermal_terms_by_ωB97M-V_kJ_per_mol": 64.0}, "starts_in_the_search": 9158, "series": ["B⁻–F, with OH or F on the centre, in which what changes is the number of F groups on the centre", "[B(OH)₃–F]⁻ with each etchant"], "structures_ang": {"the separate cluster": ["O 0.026 0.884 -1.149", "B 0.013 0.022 0.030", "O 0.908 -1.115 -0.163", "O -1.344 -0.437 0.311", "F 0.490 0.807 1.190", "H 0.920 1.207 -1.329", "H 0.916 -1.682 0.620", "H -1.928 0.313 0.489"], "the reactants' complex": ["O 1.581 1.572 0.225", "B 1.428 0.833 -1.029", "O 1.704 -0.588 -0.819", "O 0.074 1.011 -1.556", "F 2.384 1.359 -2.001", "O 0.033 0.521 2.246", "O -1.960 0.889 0.256", "O -2.469 -1.794 0.098", "O 0.194 -2.013 0.997", "H 1.426 2.519 0.094", "H 2.627 -0.727 -0.563", "H -0.061 0.493 -2.363", "H 0.072 -0.426 1.983", "H 0.625 0.954 1.582", "H -1.267 0.959 -0.449", "H -1.420 0.838 1.076", "H -2.595 -2.029 -0.833", "H -2.375 -0.806 0.103", "H 0.720 -1.533 0.310", "H -0.722 -2.034 0.642"], "saddle 1": ["O -1.576 1.388 -0.226", "B -1.777 0.109 -0.754", "O -1.009 -0.398 -1.808", "O -3.102 -0.357 -0.771", "F -1.027 -0.949 0.723", "O 1.154 -2.196 0.067", "O 1.792 -0.070 -1.483", "O 1.130 2.010 0.234", "O 0.428 0.404 2.406", "H -0.632 1.653 -0.167", "H -0.068 -0.139 -1.779", "H -3.648 0.102 -0.118", "H 1.658 -2.304 0.887", "H 0.296 -1.762 0.341", "H 1.731 -0.897 -0.937", "H 2.491 -0.221 -2.136", "H 0.999 1.512 1.074", "H 1.497 1.344 -0.387", "H -0.149 0.877 3.024", "H -0.189 -0.107 1.810"], "intermediate 1": ["O 1.952 -2.682 -1.157", "B 0.822 -1.920 -0.925", "O 0.144 -1.388 -1.982", "O 0.484 -1.763 0.397", "F -1.610 0.406 -1.508", "O 1.439 0.926 1.165", "O -0.821 1.250 2.711", "O 0.227 2.150 -0.973", "O -1.892 -0.587 0.874", "H 2.173 -2.734 -2.099", "H -0.577 -0.722 -1.769", "H -0.408 -1.350 0.565", "H 1.070 1.374 0.362", "H 1.311 -0.024 0.982", "H -1.127 2.163 2.602", "H 0.040 1.209 2.224", "H 0.785 2.218 -1.762", "H -0.496 1.503 -1.219", "H -1.886 -0.132 -0.012", "H -1.630 0.102 1.525"], "saddle 2": ["O -0.452 -0.861 1.535", "B -1.513 -1.099 0.625", "O -2.253 0.007 0.206", "O -2.207 -2.306 0.835", "F 0.611 0.460 -2.037", "O -0.612 2.150 -0.438", "O -0.571 -1.520 -0.998", "O 2.788 0.661 -0.642", "O 1.232 1.352 1.580", "H -0.048 -1.679 1.857", "H -1.704 0.808 0.036", "H -2.966 -2.394 0.241", "H -0.158 1.585 -1.118", "H -0.006 2.091 0.331", "H -0.081 -0.733 -1.412", "H 0.105 -2.198 -0.843", "H 3.315 1.388 -1.005", "H 1.987 0.594 -1.236", "H 0.657 0.555 1.621", "H 1.874 1.140 0.863"], "the products' complex": ["O 0.117 -0.779 2.429", "B -0.408 -0.693 1.086", "O -0.823 0.663 0.770", "O -1.478 -1.640 0.850", "F 2.727 0.320 0.271", "O 1.374 2.406 0.953", "O 0.786 -1.109 0.122", "O -1.800 0.895 -1.718", "O -0.131 -1.138 -2.404", "H 0.408 -1.678 2.637", "H -0.094 1.312 0.884", "H -1.886 -1.506 -0.017", "H 1.976 1.641 0.720", "H 1.586 2.626 1.872", "H 0.502 -1.141 -0.835", "H 1.644 -0.485 0.185", "H -1.492 0.848 -0.769", "H -2.742 0.672 -1.692", "H 0.512 -0.821 -3.056", "H -0.778 -0.395 -2.289"]}, "run_times": ["search by a learned potential (OrbMol-v2) plus a model of solvation, 2 runs (12 to 20 atoms): 287 to 1,580 s each on 16 vCPUs (AMD EPYC).", "convergence of saddles, with the descents to their ends, by B3LYP-D4 in C-PCM water, in PySCF, 2 runs (20 atoms): 294 to 328 s each on 8 vCPUs (AMD EPYC).", "relaxation of the lowest candidates by B3LYP-D4 in C-PCM water, in PySCF, 4 runs (20 atoms): 34 to 233 s each on 8 vCPUs (AMD EPYC, Intel Xeon).", "vibrations by B3LYP-D4 in C-PCM water, in PySCF, 5 runs (20 atoms): 206 to 308 s each on 16 vCPUs (AMD EPYC).", "search by a learned potential (OrbMol-v2) plus a model of solvation, 4 runs (2 to 9 atoms): 10 to 204 s each on 4 vCPUs (AMD EPYC).", "relaxation of the lowest candidates by B3LYP-D4 in C-PCM water, in PySCF, 5 runs (2 to 12 atoms): 12 to 133 s each on 4 vCPUs (AMD EPYC, Intel Xeon).", "vibrations by B3LYP-D4 in C-PCM water, in PySCF, 5 runs (2 to 12 atoms): 7 to 235 s each on 4 vCPUs (AMD EPYC, Intel Xeon).", "def2-TZVPD single points in PySCF, in four functionals in SMD water, and in ωB97M-V also in C-PCM and a vacuum, 10 runs (2 to 20 atoms): 11 to 399 s each on 4 vCPUs (AMD EPYC, Intel Xeon)."]}